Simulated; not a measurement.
{"formula": "SrNi5Sn3", "space_group": "Cmcm", "property": "Mössbauer parameters", "of": {"nucleus": "119Sn"}, "method": {"name": "r²SCAN", "program": "dft", "known_error": "In our tests its isomer shifts missed 27 measured ones by 0.12 mm/s on average, and its splittings were typically a quarter off, and too large for tin(II)."}, "notes": ["The parameters are for atoms at rest. Velocities are for the γ ray of 23.87 keV. The splitting has the sign of eQVzz, for the excited level's tabulated quadrupole moment Q of −132 mb (Stone, IAEA, INDC(NDS)-0833, 2021). A site's number counts its element's sites in the structure's order.", "The isomer shift is against CaSnO₃ or SnO₂, from the density at the nucleus by a straight line that is fitted to the measured shifts of 27 sites. How well it ranks similar crystals hasn't been tested.", "Spin–orbit coupling is left out, which can move the gradients at and beside Sn. In our tests it moved some heavy elements' by next to nothing, and Bi's in Bi₂Se₃ by over half.", "Where the asymmetry is near 1, the signs and Vzz's axis say little."], "structure": {"cell": {"a": 4.055, "b": 12.811, "c": 12.384}, "sites": [["Sr", "4c", 0, 0.1984, 0.25], ["Ni", "4a", 0, 0, 0], ["Ni", "8f", 0, 0.1785, 0.573], ["Ni", "8f", 0, 0.4555, 0.1389], ["Sn", "4c", 0, 0.9213, 0.25], ["Sn", "8f", 0, 0.3702, 0.5437]], "relaxed_in": "r²SCAN", "starting_structure": "a guess, made by putting other elements into a known structure and scaling its cell"}, "values": {"sites": {"Sn1": {"isomer_shift_mm_per_s": 1.65, "quadrupole_splitting_mm_per_s": -1.34, "Vzz_1e21_V_per_m2": 14.4, "asymmetry": 0.86, "Vzz_axis": "along b"}, "Sn2": {"isomer_shift_mm_per_s": 1.72, "quadrupole_splitting_mm_per_s": 0.7, "Vzz_1e21_V_per_m2": -8.41, "asymmetry": 0.11, "Vzz_axis": "at 25° to its shortest bond (to Ni)"}}, "mean_isomer_shift_mm_per_s": 1.69}, "ground_state": {"method": "r²SCAN", "program": "dft", "energy_above_hull_meV_per_atom": 70, "magnetic_order": "none"}, "notes_on_the_results": {"notes": ["By Löwdin's projections, Sn1's valence shell holds 1.41 s and 3.12 p electrons, of which the p orbital along the axis of Vzz holds 0.99 electrons, and the two across it 1.06 each on average; Sn2's valence shell holds 1.45 s and 3.07 p electrons, of which the p orbital along the axis of Vzz holds 1.07 electrons, and the two across it 1.00 each on average. These counts move charge from anions to cations, so they compare only between sites with like neighbours, and to about 0.03 electron. In our tests an imbalance of under 0.2 electron followed the gradient poorly. In a few test crystals an s electron was worth about +3.6 mm/s of shift, and a p electron −0.4."]}, "run_times": {"this_property": ["r²SCAN single point with electric field gradients, 2 runs (18 atoms): 40 s (288 k-points) and 1.7 min (640 k-points) on 16 vCPUs (Intel Xeon).", "r²SCAN single point (18 atoms, 288 k-points): 22 s on 16 vCPUs (AMD EPYC).", "Together these used 43 vCPU-minutes."]}}